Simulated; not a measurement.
{"material": "amorphous SiO₂/largely crystalline HfO₂ with an oxide layer of 50% Ca and 50% Sc", "family": "dipole layers between amorphous silica and largely crystalline hafnia", "design": {"dopant": "Sc", "codopant": "Ca", "share": 50}, "added_cations_1e14_per_cm2": {"Ca": 3.63, "Sc": 3.63}, "method": "Learned potentials made this structure. NEP89 quenched the two films, and PET-MAD relaxed them, and then, with every mass set to 25 u, melted the middle of the stack at 5000 K, held it at 3200 K for 4.5 ps, cooled it to 1400 K in 9 ps and then to 100 K, and relaxed it. r²SCAN at 500 eV (PAW, Γ point, dipole correction) then relaxed it for up to 12 steps, towards 0.12 eV/Å. Atoms tagged 0 stayed where the potentials put them, and those tagged 2 moved as one body. The undoped stacks' and crystalline oxides' values were calculated beforehand in the DFT code, with the same PAW files. A threshold shift is the vacuum step of a blank, which is the same stack with a layer of HfO₂, less this stack's.", "check_against_measurements": "This method missed its check: for six elements, differences between mean shifts were 0.32 V off, where 0.25 was allowed and predicting no change gives 0.44. That supports a large change's direction, and not its size. The other quantities are unchecked. No measured shift was compared for Ca. Measured with Sc alone, in other stacks: −0.05 V for a whole film of its oxide, with fixed charge taken out (Adachi et al., ECS Transactions 11(4), 157, 2007).", "limits": "There is no silicon channel, gate metal or fixed charge, and the layer was put at the interface by hand. The potentials have no explicit long-range electrostatics. PET-MAD's energies favour large dipoles more than r²SCAN's do, so it probably exaggerates differences between layers. The slab's free faces can set its gap. The melt's height is fixed by an assumed volume for each oxide, which the added thickness mostly repeats.", "note": "This is one small glass. Its step scatters from glass to glass by 0.6 to 1.2 V, depending on the layer, so only the mean of many is a prediction. A state's shares are as the DFT code divides it among the atoms, and another division would give other shares.", "zero_of_the_shifts": "The blank only adds HfO₂ to HfO₂, which should shift nothing, yet its vacuum step lies 0.26 ± 0.05 V from that of the stack with no layer, for an unknown cause. So the zero of these shifts is unsure by about that much, and those from the blank were mostly more negative than the measured ones.", "threshold_shift_of_all_cells_V": {"mean": -0.496, "standard_error": 0.076, "cells": 128, "mean_from_the_stack_with_no_layer": -0.231}, "r2SCAN": {"vacuum_step_hafnia_less_silica_eV": 0.659, "slab_gap_eV": 3.537, "highest_filled_state_shares": {"O": 0.95, "Si": 0.01, "Hf": 0.04, "Sc": 0.0, "Ca": 0.0}, "lowest_empty_state_shares": {"O": 0.65, "Si": 0.31, "Hf": 0.0, "Sc": 0.0, "Ca": 0.04}, "threshold_shift_V": -2.077, "largest_force_left_eV_per_angstrom": 0.058, "dopants": {"Ca": {"effective_coordination_number": 4.79, "oxygen_bond_angstrom": 2.356, "share_of_its_oxygens_on_Si": 0.76, "share_of_its_oxygens_on_Hf": 0.24}, "Sc": {"effective_coordination_number": 5.32, "oxygen_bond_angstrom": 2.097, "share_of_its_oxygens_on_Si": 0.75, "share_of_its_oxygens_on_Hf": 0.25}}, "Si_O_Si_bridges": 38, "oxygens_on_one_Si": 20, "O_O_bonds": 0}, "structure_from_the_learned_potentials": {"cell_angstrom": [10.5, 10.5, 29.0], "elements": "O O O O O O Si O O O O O Si Si O O Si O O Si O O Si Si O O O Si O Si Si O O O O O Si O O O Si O O Si Si Si O Si Si Si Si Si O O Si Si O O O O O Si O O Si O O O O O O O Hf O Hf Hf O Hf Hf Hf O Hf O O O O O O O Hf Hf O Hf Hf O O O O Hf O O O Hf O O O O Hf O O O O O Hf O O O Hf Hf Hf O Hf O O O Hf Hf O O O O O O O O O O Hf Hf O O O Hf O O O Sc O O O Ca O Sc O Ca O Ca Ca O O Sc Sc", "tags": "110111010000111101000011111101010110011010100010111110011111100110000001211121212222122121212111212211212112111221112111122221221122122221211122111111111111111111", "positions_angstrom": [[8.821, 3.038, 11.892], [5.886, 7.758, 11.08], [5.738, 10.232, 6.444], [4.148, 5.663, 11.101], [10.022, 5.395, 13.947], [4.168, 0.499, 11.036], [6.43, 6.566, 7.672], [8.95, 9.903, 16.58], [1.25, 0.537, 7.557], [0.655, 1.933, 5.436], [3.642, 8.702, 6.882], [6.142, 5.999, 9.194], [10.36, 9.069, 16.36], [5.022, 6.642, 10.196], [10.064, 1.338, 9.194], [4.439, 1.276, 13.834], [0.728, 7.141, 8.073], [2.2, 1.721, 9.666], [9.621, 7.134, 5.526], [8.644, 1.46, 8.411], [10.139, 5.967, 7.83], [3.02, 0.403, 5.764], [4.168, 4.879, 12.563], [9.316, 10.145, 11.865], [6.652, 7.57, 13.881], [9.656, 0.507, 13.162], [2.382, 7.659, 14.671], [9.085, 5.144, 15.168], [0.461, 9.756, 5.331], [2.744, 8.261, 13.235], [0.999, 1.764, 8.593], [5.702, 5.062, 13.121], [2.16, 6.698, 7.42], [0.884, 7.416, 9.661], [8.386, 0.561, 10.869], [4.944, 6.432, 6.958], [1.363, 0.512, 5.94], [7.755, 2.449, 9.35], [5.606, 9.729, 12.701], [7.773, 0.113, 8.185], [3.192, 0.435, 9.732], [8.379, 9.39, 6.014], [10.102, 8.478, 14.891], [7.14, 9.61, 7.072], [4.124, 10.233, 6.821], [3.674, 7.267, 7.593], [2.897, 9.853, 13.064], [10.28, 2.947, 6.421], [3.042, 6.208, 15.139], [5.707, 8.069, 12.717], [1.282, 8.644, 10.633], [7.86, 2.175, 10.984], [1.143, 10.066, 16.537], [0.056, 8.493, 7.477], [9.87, 8.713, 6.025], [4.23, 0.207, 12.718], [1.653, 7.879, 12.055], [3.08, 5.342, 13.723], [4.018, 3.326, 12.373], [2.026, 5.498, 16.166], [6.398, 1.927, 11.574], [9.252, 5.818, 6.474], [8.962, 2.128, 6.959], [7.902, 4.084, 14.713], [10.231, 2.859, 16.524], [9.746, 4.379, 5.83], [3.961, 7.389, 9.188], [6.796, 8.162, 7.735], [7.65, 5.815, 6.879], [4.055, 0.388, 8.315], [0.745, 3.134, 7.737], [2.418, 9.528, 9.912], [5.172, 6.711, 22.139], [6.884, 4.45, 17.704], [5.082, 0.37, 18.505], [8.568, 5.785, 18.118], [5.171, 2.827, 23.612], [6.859, 8.327, 19.543], [3.421, 4.123, 23.242], [1.774, 0.461, 18.231], [1.672, 2.828, 23.614], [6.923, 9.374, 23.24], [10.422, 0.344, 21.854], [6.922, 2.873, 21.658], [8.496, 9.487, 19.78], [5.174, 8.079, 23.61], [5.171, 0.019, 23.664], [0.09, 9.639, 10.983], [3.42, 2.872, 21.657], [1.918, 5.749, 18.266], [3.422, 9.374, 23.24], [10.342, 0.079, 18.721], [6.919, 4.123, 23.242], [0.09, 3.439, 19.621], [5.134, 9.479, 19.974], [10.411, 7.933, 17.635], [3.422, 0.345, 21.85], [8.543, 1.758, 19.937], [8.67, 6.709, 22.14], [10.425, 8.124, 21.653], [1.743, 9.555, 19.768], [0.017, 5.276, 18.616], [10.422, 9.371, 23.241], [1.712, 1.82, 19.982], [3.423, 5.596, 21.853], [8.691, 6.995, 19.857], [5.119, 1.713, 20.041], [1.671, 6.709, 22.138], [9.73, 4.447, 16.518], [0.228, 2.537, 15.053], [5.339, 3.488, 15.349], [8.672, 8.078, 23.611], [8.671, 0.02, 23.669], [6.948, 3.116, 19.506], [3.502, 1.777, 17.895], [3.491, 9.76, 18.012], [10.423, 2.871, 21.66], [8.404, 0.433, 18.254], [10.376, 8.653, 19.576], [3.476, 3.076, 19.53], [3.535, 4.422, 17.932], [5.173, 1.46, 22.139], [3.423, 8.123, 21.655], [1.671, 5.269, 23.665], [5.171, 5.269, 23.666], [5.171, 5.729, 18.315], [1.672, 1.459, 22.141], [8.673, 2.829, 23.615], [6.809, 6.966, 18.048], [5.243, 4.262, 19.757], [8.668, 5.269, 23.668], [6.92, 5.595, 21.852], [1.665, 7.058, 19.925], [6.925, 8.124, 21.654], [1.671, 8.078, 23.609], [6.924, 0.347, 21.852], [1.673, 0.019, 23.667], [3.394, 8.369, 19.571], [10.421, 4.123, 23.244], [8.886, 2.116, 17.013], [5.171, 6.918, 20.02], [8.608, 4.254, 19.566], [8.674, 1.461, 22.143], [10.419, 5.596, 21.854], [8.201, 6.281, 15.931], [4.173, 7.607, 12.897], [5.705, 2.769, 13.371], [6.684, 9.749, 17.997], [6.583, 1.773, 17.937], [7.386, 1.578, 14.519], [10.015, 7.327, 13.102], [8.446, 8.863, 12.266], [6.307, 5.716, 14.903], [4.572, 6.228, 15.747], [6.383, 10.176, 10.545], [0.806, 2.658, 17.731], [8.01, 9.68, 14.532], [3.182, 3.199, 15.915], [3.53, 7.013, 18.09], [1.889, 4.353, 19.845], [9.135, 2.351, 13.75], [6.993, 2.776, 16.144]]}, "structure_after_r2SCAN": {"cell_angstrom": [10.5, 10.5, 29.0], "elements": "O O O O O O Si O O O O O Si Si O O Si O O Si O O Si Si O O O Si O Si Si O O O O O Si O O O Si O O Si Si Si O Si Si Si Si Si O O Si Si O O O O O Si O O Si O O O O O O O Hf O Hf Hf O Hf Hf Hf O Hf O O O O O O O Hf Hf O Hf Hf O O O O Hf O O O Hf O O O O Hf O O O O O Hf O O O Hf Hf Hf O Hf O O O Hf Hf O O O O O O O O O O Hf Hf O O O Hf O O O Sc O O O Ca O Sc O Ca O Ca Ca O O Sc Sc", "tags": "110111010000111101000011111101010110011010100010111110011111100110000001211121212222122121212111212211212112111221112111122221221122122221211122111111111111111111", "positions_angstrom": [[8.68, 3.072, 11.813], [5.808, 7.696, 11.103], [5.738, 10.232, 6.444], [4.055, 5.611, 11.018], [9.889, 5.411, 13.796], [4.115, 0.405, 11.05], [6.43, 6.566, 7.672], [8.768, 9.85, 16.422], [1.25, 0.537, 7.557], [0.655, 1.933, 5.436], [3.642, 8.702, 6.882], [6.142, 5.999, 9.194], [10.186, 9.03, 16.189], [4.986, 6.597, 10.187], [10.069, 1.341, 9.186], [4.342, 1.261, 13.802], [0.728, 7.141, 8.073], [2.206, 1.714, 9.652], [9.621, 7.134, 5.526], [8.644, 1.46, 8.411], [10.139, 5.967, 7.83], [3.02, 0.403, 5.764], [4.058, 4.817, 12.476], [9.194, 10.167, 11.769], [6.548, 7.488, 13.851], [9.538, 0.485, 13.077], [2.273, 7.6, 14.666], [8.969, 5.121, 15.022], [0.461, 9.756, 5.331], [2.613, 8.227, 13.242], [0.999, 1.764, 8.593], [5.594, 5.012, 13.02], [2.16, 6.698, 7.42], [0.865, 7.384, 9.657], [8.348, 0.618, 10.742], [4.944, 6.432, 6.958], [1.363, 0.512, 5.94], [7.743, 2.51, 9.262], [5.486, 9.662, 12.763], [7.773, 0.113, 8.185], [3.172, 0.407, 9.73], [8.379, 9.39, 6.014], [9.925, 8.461, 14.703], [7.14, 9.61, 7.072], [4.124, 10.233, 6.821], [3.674, 7.267, 7.593], [2.784, 9.82, 13.09], [10.28, 2.947, 6.421], [2.902, 6.119, 15.065], [5.573, 8.002, 12.728], [1.211, 8.627, 10.627], [7.754, 2.2, 10.884], [0.958, 10.036, 16.355], [0.056, 8.493, 7.477], [9.87, 8.713, 6.025], [4.124, 0.153, 12.731], [1.54, 7.867, 12.047], [2.978, 5.294, 13.628], [3.907, 3.267, 12.256], [1.851, 5.38, 16.021], [6.303, 1.871, 11.453], [9.252, 5.818, 6.474], [8.962, 2.128, 6.959], [7.797, 4.043, 14.563], [10.094, 2.82, 16.367], [9.746, 4.379, 5.83], [3.961, 7.389, 9.188], [6.796, 8.162, 7.735], [7.65, 5.815, 6.879], [4.055, 0.388, 8.315], [0.745, 3.134, 7.737], [2.323, 9.534, 9.893], [4.974, 6.692, 21.965], [6.696, 4.403, 17.494], [4.892, 0.317, 18.339], [8.383, 5.747, 17.964], [4.973, 2.808, 23.438], [6.666, 8.289, 19.368], [3.223, 4.104, 23.068], [1.591, 0.406, 18.062], [1.474, 2.809, 23.441], [6.725, 9.355, 23.066], [10.224, 0.325, 21.68], [6.723, 2.854, 21.484], [8.301, 9.456, 19.61], [4.976, 8.06, 23.436], [4.973, 0.0, 23.49], [-0.053, 9.545, 10.938], [3.222, 2.853, 21.483], [1.71, 5.683, 18.131], [3.224, 9.354, 23.066], [10.159, 0.028, 18.553], [6.721, 4.104, 23.068], [-0.125, 3.389, 19.469], [4.943, 9.452, 19.803], [10.24, 7.893, 17.449], [3.224, 0.326, 21.676], [8.385, 1.744, 19.752], [8.472, 6.69, 21.966], [10.227, 8.105, 21.48], [1.558, 9.518, 19.593], [-0.188, 5.232, 18.472], [10.224, 9.352, 23.067], [1.519, 1.777, 19.808], [3.225, 5.577, 21.679], [8.504, 6.972, 19.676], [4.93, 1.682, 19.861], [1.473, 6.69, 21.964], [9.601, 4.402, 16.353], [0.117, 2.508, 14.902], [5.228, 3.486, 15.199], [8.474, 8.059, 23.437], [8.473, 0.001, 23.495], [6.744, 3.082, 19.352], [3.315, 1.726, 17.72], [3.312, 9.7, 17.835], [10.224, 2.852, 21.486], [8.229, 0.384, 18.101], [10.193, 8.608, 19.414], [3.275, 3.03, 19.371], [3.341, 4.362, 17.784], [4.975, 1.441, 21.966], [3.225, 8.104, 21.481], [1.473, 5.25, 23.491], [4.973, 5.25, 23.493], [4.966, 5.693, 18.142], [1.474, 1.44, 21.968], [8.475, 2.81, 23.441], [6.614, 6.913, 17.881], [5.059, 4.231, 19.581], [8.47, 5.25, 23.494], [6.722, 5.576, 21.678], [1.451, 7.028, 19.751], [6.727, 8.105, 21.48], [1.473, 8.059, 23.435], [6.726, 0.328, 21.678], [1.474, -0.0, 23.494], [3.202, 8.326, 19.398], [10.223, 4.104, 23.07], [8.742, 2.066, 16.819], [4.967, 6.898, 19.835], [8.39, 4.227, 19.398], [8.476, 1.442, 21.969], [10.221, 5.577, 21.68], [8.066, 6.234, 15.792], [4.034, 7.569, 12.86], [5.616, 2.741, 13.269], [6.494, 9.704, 17.816], [6.42, 1.728, 17.776], [7.234, 1.561, 14.357], [9.753, 7.316, 12.923], [8.176, 8.961, 12.08], [6.178, 5.608, 14.86], [4.424, 6.132, 15.693], [6.399, 10.065, 10.668], [0.646, 2.615, 17.58], [7.811, 9.688, 14.431], [3.036, 3.125, 15.8], [3.309, 6.954, 17.928], [1.685, 4.304, 19.692], [9.011, 2.343, 13.651], [6.853, 2.737, 16.039]]}, "run_times": ["melt and quench of 2 cells with the learned potential PET-MAD, 64 runs (162 atoms): 2,606 to 8,072 s each on 4 vCPUs (AMD EPYC, Intel Xeon).", "r²SCAN relaxation, 128 runs (162 atoms): 84 to 991 s each on 16 vCPUs (AMD EPYC, Intel Xeon).", "HSE06 single point, 4 runs (162 atoms): 425 to 813 s each on 16 vCPUs (AMD EPYC, Intel Xeon)."]}